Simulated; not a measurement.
{"formula": "K2TcBr2F4", "space_group": "C2/m", "property": "refractive index and optical absorption", "method": {"name": "r²SCAN by independent particles, moved to HSE06's gap, without excitons, local fields, phonons or spin–orbit coupling", "program": "dft", "known_error": "We have no test on magnets, and in our tests on 54 other crystals with direct gaps over 1.2 eV, it missed the refractive index measured below the gap by 3% on average."}, "notes": ["In a magnet one shift for all transitions is crude, and those within an ion's own shell, which colour many such crystals, are missing.", "The onsets share the error of HSE06's gap. In our one test on a magnet of a 4d or 5d metal HSE06's gap was about 2 eV wider than the measured one, and in 44 magnetic insulators of 3d metals it missed by 0.7 eV on average.", "The remaining notes are on the crystal's structure and ground state.", "r²SCAN can choose the wrong magnetic order, or give one to a crystal that really has none."], "caution": "The crystal's structure or ground state is in some doubt; see the notes after the results.", "structure": {"cell": {"a": 12.568, "b": 6.084, "c": 5.039, "beta": 92.19}, "sites": [["K", "4i", 0.3768, 0, 0.3539], ["Tc", "2a", 0, 0, 0], ["Br", "4i", 0.186, 0, 0.8227], ["F", "8j", 0.0434, 0.2353, 0.2414]], "relaxed_in": "r²SCAN", "starting_structure": "a calculated one from the Alexandria database"}, "values": {"refractive_index_at_long_wavelengths": 1.69, "electronic_permittivity": 2.86, "refractive_index_at_589_nm": 1.73, "refractive_index_at_589_nm_by_polarisation": {"at 22° from c": 1.61, "along b": 1.64, "at 20° from a": 1.91}, "birefringence_at_long_wavelengths": 0.264, "birefringence_at_589_nm": 0.305, "abbe_number": 28, "onset_of_direct_absorption_at_1_per_μm_eV": 4.07, "onset_above_band_gap_eV": 0.36, "onset_of_direct_absorption_at_10_per_μm_eV": 4.14, "direct_absorption_at_589_nm_per_μm": 0, "efficiency_of_an_ideal_solar_cell_0.5_μm_thick_by_direct_absorption_percent": 0.1}, "ground_state": {"method": "r²SCAN", "program": "dft", "energy_above_hull_meV_per_atom": 50, "magnetic_order": "antiferromagnetic"}, "notes_on_the_results": {"notes": ["Every transition is moved up by 1.51 eV, which makes the least direct gap 3.79 eV, as in HSE06. The band gap in HSE06 is 3.71 eV, and without phonons nothing is absorbed between the two.", "The transition across r²SCAN's least direct gap is forbidden or nearly so: its Kane energy 2|p|²/m is under 0.01 eV. The first transition at that point whose mean Kane energy is 1 eV or more lies 2.38 eV higher.", "Some polarisation reaches 1 per μm at 3.79 eV, and each has done so by 4.71 eV. But they don't all reach it at once until 5.04 eV.", "Up to 11 eV, the mean ε₂, smoothed by 0.1 eV, has 7 peaks, of which the lowest in energy and the most prominent are 0.47 at 4.2 eV, 1.5 at 5.1 eV, 4.6 at 6.1 eV and 3.8 at 6.9 eV.", "The remaining notes are on the crystal's structure and ground state.", "Without a U, the gap in r²SCAN of a compound with moments on an open d shell can be several times too narrow."]}, "run_times": {"this_property": ["HSE06 single point with band energies (18 atoms, 24 k-points, bands at 5 k-points, spin-polarised): 66 s on 16 vCPUs (Intel Xeon).", "r²SCAN single point with independent-particle optics (18 atoms, 96 k-points, 48-point k-mesh for the optics, 158 bands, k·p interpolation between the k-points, spin-polarised): 75 s on 16 vCPUs (Intel Xeon).", "r²SCAN single point with independent-particle optics (18 atoms, 96 k-points, 1 k-point for the optics, 40 empty bands, spin-polarised): 45 s on 16 vCPUs (Intel Xeon).", "Together these used 50 vCPU-minutes."]}}